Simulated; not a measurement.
{"formula": "Pd8In2Sn", "space_group": "C2/m", "property": "Bader charges", "method": {"name": "r²SCAN, with Bader's analysis of the density", "program": "our DFT code", "known_error": "In our tests on over 100 crystals, our DFT code's and VASP's mean charges of an element differed by 0.01 e in the median, and by about 0.3 e at most, in perchlorates, where our DFT code's match a calculation with all the electrons."}, "notes": ["Sites are numbered by element in the order of the structure's list, and are given only where an element's atoms differ by 0.05 e or more.", "A Bader charge is not an oxidation state: in a salt it's usually smaller, and in an alloy it also counts how the atoms share the space.", "Our own script averages the atoms' charges, and gives any maximum of the density on a bond between two like atoms of a non-metal or metalloid to those atoms.", "Electrons between the atoms, as in an electride, count as an atom's unless the density has a maximum there.", "The values leave out spin–orbit coupling."], "structure": {"cell": {"a": 14.284, "b": 4.157, "c": 6.254, "beta": 106}, "sites": [["Pd", "4i", 0.0928, 0, 0.4543], ["Pd", "4i", 0.1747, 0, 0.9155], ["Pd", "4i", 0.3519, 0, 0.8], ["Pd", "4i", 0.4628, 0, 0.2666], ["In", "4i", 0.2838, 0, 0.3429], ["Sn", "2a", 0, 0, 0]], "relaxed_in": "r²SCAN", "starting_structure": "a calculated one from the Alexandria database"}, "values": {"mean_charges_e": {"Pd": -0.3, "In": 0.77, "Sn": 0.82}, "charges_of_unlike_sites_e": {"Pd1": -0.29, "Pd2": -0.32, "Pd3": -0.33, "Pd4": -0.24}, "mean_basin_volumes_Å3": {"Pd": 16.6, "In": 15.0, "Sn": 15.8}}, "ground_state": {"method": "r²SCAN", "program": "our DFT code", "energy_above_hull_meV_per_atom": 44, "magnetic_order": "none"}, "run_times": {"this_property": ["Our DFT code, r²SCAN single point with Bader charges (11 atoms, 540 k-points): 22 s on 16 vCPUs (AMD EPYC)."]}}